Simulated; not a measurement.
{"formula": "In5Ga4Bi2", "space_group": "C2/m", "property": "optical response and colour of a metal", "method": {"name": "r²SCAN", "program": "dft", "known_error": "In our tests on 21 metals, its reflectance near 633 nm missed the measured one by 4 percentage points in the median, but by 19 to 28 in copper, TiN and AuAl₂, and in an earlier test by 38 in VN."}, "notes": ["The spectrum is that of independent particles, without local fields or spin–orbit coupling. The free electrons' damping isn't calculated, but taken as 0.1 eV. The transitions between bands are smeared by 0.1 eV, and their lifetimes, which would smooth peaks and dips, are left out.", "A reflectance is a flat surface's at normal incidence, and the colour is that of its mirror reflection in daylight. They and ε are means over polarisations. The film is free-standing and has that mean ε, and the sunlight is AM1.5G. The sphere is far smaller than the wavelength, and a value for a range is a mean over photon energy.", "The lowest plasmon is taken as the first energy at which ε₁ rises through zero with an ε₂ under 2, or under 5 if that zero is sharp. The strongest peak of energy loss can lie far higher. Over 8 eV ε₁ often grazes zero, so the plasmon can be many eV wide, and another zero could have counted. Its energy hasn't been tested against measurement."], "caution": "The crystal's structure or ground state is in some doubt; see the notes after the results.", "values": {"unscreened_plasma_energy_of_free_electrons_eV": 4.83, "least_unscreened_plasma_energy_over_polarisations_eV": 4.09, "polarisation_of_plasmon_and_onset": "in the direction in which the crystal conducts best", "lowest_plasmon_eV": 12.02, "interband_onset_eV": null, "reflectance_percent": {"450 nm": 75, "550 nm": 74, "633 nm": 73, "650 nm": 74}, "permittivity_at_633_nm": {"ε1": -20, "ε2": 30}, "interband_ε2": {"0.5 eV": 131, "0.75 eV": 93, "1 eV": 74, "1.25 eV": 59, "1.5 eV": 44, "2 eV": 29, "3 eV": 13, "5 eV": 3.1}, "plasmonic_quality_−ε1/ε2_at_633_nm": 0.66, "colour_CIELAB": {"L*": 89, "a*": 0, "b*": -1, "C*": 1}, "sunlight_absorbed_by_an_opaque_piece_percent": 24, "daylight_through_a_10_nm_film_percent": 13, "width_of_hyperbolic_range_eV": 0.0, "absorption_of_a_small_sphere_in_water_um2_per_um3": {"400 to 700 nm": 8.3, "700 to 1350 nm": 2.4}, "mean_interband_ε2_from_800_to_2500_nm": 76}, "structure": {"cell": {"a": 24.545, "b": 4.409, "c": 5.334, "beta": 92.28}, "sites": [["In", "2a", 0, 0, 0], ["In", "4i", 0.3118, 0, 0.5659], ["In", "4i", 0.3951, 0, 0.0159], ["Ga", "4i", 0.0833, 0, 0.6214], ["Ga", "4i", 0.4516, 0, 0.5758], ["Bi", "4i", 0.1973, 0, 0.8534]], "relaxed_in": "r²SCAN", "starting_structure": "a calculated one from the Alexandria database"}, "ground_state": {"method": "r²SCAN", "program": "dft", "energy_above_hull_meV_per_atom": 101, "magnetic_order": "none"}, "notes_on_the_results": {"notes": ["The free electrons' plasma energy is 4.83 eV (5.2 along b, 5.1 at 24° from a and 4.1 at 27° from c). The plasmon is given for light polarised in the direction in which the crystal conducts best. With the transitions between bands, the lowest plasmon lies at 12.02 eV, where that polarisation's ε₁ rises through zero and ε₂, with the free electrons' part, is 0.30.", "For light polarised in the direction in which the crystal conducts best, the ε₂ of the transitions between bands is already over 1 at 0.3 eV, the lowest energy that is looked at, so no onset is given. A clear window, in which it stays under 1 just above the plasmon, is looked for only where the plasmon lies under 5 eV.", "The absorption of a small sphere of it in water has no strong, clear peak between 0.5 and 5 eV, but rises to 88 μm² per μm³ by 5 eV. The sphere's plasmon needs ε₁ near −3.5 and a small ε₂.", "The remaining notes are on the crystal's structure and ground state.", "The crystal's relaxation moved far from the starting structure.", "Started from a learned potential's guess instead, DFT relaxes the crystal into another form, with space group C2/m and 25.96 Å³ per atom, which is 7 meV per atom lower, and which the energy above the hull doesn't count."]}, "run_times": {"this_property": ["r²SCAN single point with independent-particle optics (11 atoms, 240 k-points, 120-point k-mesh for the optics, 155 bands, k·p interpolation between the k-points): 50 s on 16 vCPUs (AMD EPYC)."]}}